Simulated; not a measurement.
{"formula": "SrCa7Mn6Ti2O23", "space_group": "P1", "property": "orbital make-up of the electronic states", "method": {"name": "r²SCAN+U (U = 1.7 eV on Mn and 1.4 eV on Ti), with Löwdin's projections of the states", "program": "our DFT code", "known_error": "In our tests on eleven compounds of Cr to Ni, VASP's U, which acts on other orbitals than our DFT code's, gave the d states 1 to 9 points more of the valence edge, in one made the lowest empty state another band's, and moved the d states' centre up by up to 0.4 eV and the anion's p down by up to 0.6 in the five where those were compared, while another choice of orbitals often changes a share by 10 to 60% of itself."}, "notes": ["Our DFT code projects the states on free atoms' orbitals, made orthogonal by Löwdin's method, and our own script averages over energy, so counts and shares are approximate.", "A shell's centre is the mean energy of the middle 80% of its filled states, over all its element's atoms, and its marks are the means around their 10% and 90% points. Its count includes its share of the bonds, so a formally empty shell has one too.", "What a shell has below the lowest energy that is counted, as in the 2s bands of N, O and F, is left out, so its count can be short.", "Energies are from the Fermi level, and states are counted down to −12 eV. A shell may have gaps between its marks, so its centre is a mean and needn't be a level. Weight in a distant band can pull a mark far out, and the centre too.", "The U lowers the filled states of the shell that it acts on and raises the empty ones, so these figures depend on its size.", "Densities of states are of both spins, and are converged to about 5%, except beside narrow peaks and in dips. Those at the Fermi level are averaged over about 0.1 eV, so beside a steep edge they take in its tail.", "The rest of the states lies in shells that aren't named, such as most elements' outer s, or in no orbital, as between the atoms. Most metals' empty p shells aren't projected on, so their neighbours' counts and shares take in part of that weight.", "The empty d shells of Sr and Ca are projected on for the shares, and not for the counts.", "The d shells of Sr and Ca are wide enough to take in part of the neighbours' states, so their weight at the Fermi level can be too high.", "The remaining notes are on the crystal's structure and ground state.", "r²SCAN+U can choose the wrong magnetic order, or give one to a crystal that really has none."], "caution": "The crystal's structure or ground state is in some doubt; see the notes after the results.", "structure": {"cell": {"a": 7.531, "b": 7.554, "c": 7.613, "alpha": 89.93, "beta": 89.92, "gamma": 89.48}, "sites": [["Sr", "1a", 0.0026, 0.0011, 0.0015], ["Ca", "1a", 0.0203, 0.5184, 0.4859], ["Ca", "1a", 0.0238, 0.024, 0.4926], ["Ca", "1a", 0.5033, 0.4879, 0.0075], ["Ca", "1a", 0.5236, 1.0007, 0.002], ["Ca", "1a", 0.5351, 0.0331, 0.4978], ["Ca", "1a", 0.5596, 0.5092, 0.4986], ["Ca", "1a", 0.9913, 0.4773, 0.0048], ["Mn", "1a", 0.2677, 0.259, 0.2506], ["Mn", "1a", 0.2704, 0.7537, 0.2558], ["Mn", "1a", 0.7648, 0.2575, 0.2508], ["Mn", "1a", 0.7644, 0.7579, 0.2474], ["Mn", "1a", 0.7664, 0.2587, 0.7489], ["Mn", "1a", 0.7689, 0.7565, 0.7504], ["Ti", "1a", 0.2667, 0.2608, 0.7523], ["Ti", "1a", 0.2769, 0.7456, 0.7264], ["O", "1a", 0.0137, 0.2311, 0.7752], ["O", "1a", 0.0162, 0.2304, 0.2272], ["O", "1a", 0.0179, 0.7889, 0.2861], ["O", "1a", 0.0186, 0.7905, 0.7145], ["O", "1a", 0.2303, 0.5086, 0.2028], ["O", "1a", 0.2334, 0.2843, 0.5018], ["O", "1a", 0.2343, 0.5139, 0.8147], ["O", "1a", 0.2996, 1.0001, 0.737], ["O", "1a", 0.298, 0.0052, 0.2864], ["O", "1a", 0.3014, 0.2221, 0.0082], ["O", "1a", 0.3079, 0.6905, 0.5054], ["O", "1a", 0.5136, 0.7316, 0.1924], ["O", "1a", 0.5145, 0.2937, 0.2842], ["O", "1a", 0.5184, 0.2943, 0.7215], ["O", "1a", 0.5193, 0.7234, 0.7994], ["O", "1a", 0.7196, 0.7814, 0.4986], ["O", "1a", 0.73, 0.0079, 0.7772], ["O", "1a", 0.7326, 0.0084, 0.2233], ["O", "1a", 0.7398, 0.2854, 0.9996], ["O", "1a", 0.7884, 0.2259, 0.5002], ["O", "1a", 0.7952, 0.5083, 0.2791], ["O", "1a", 0.8045, 0.5081, 0.7132], ["O", "1a", 0.8145, 0.7301, 0.9986]], "relaxed_in": "r²SCAN+U (U = 1.7 eV on Mn and 1.4 eV on Ti)", "starting_structure": "a calculated one from the Alexandria database"}, "values": {"filled_shells": {"Mn 3d": {"electrons_per_atom": 4.8, "centre_eV": -4.73, "lower_mark_eV": -6.4, "upper_mark_eV": -1.8}, "Ti 3d": {"electrons_per_atom": 2.0, "centre_eV": -4.56, "lower_mark_eV": -5.8, "upper_mark_eV": -2.6}, "O 2p": {"electrons_per_atom": 5.1, "centre_eV": -3.49, "lower_mark_eV": -5.8, "upper_mark_eV": -1.7}}, "states_at_the_fermi_level_per_eV_per_atom": 0.07, "mean_states_per_eV_per_atom_in_ranges_from_the_fermi_level": {"−1.5 to 0 eV": 0.13, "−0.3 to 0 eV": 0.057, "0 to 0.3 eV": 0.072, "0 to 1.5 eV": 0.084}, "shares_at_the_fermi_level_percent": {"Mn 3d": 56, "O 2p": 34, "Ca 3d": 1, "Ti 3d": 1, "the rest": 8}, "states_at_the_fermi_level_per_eV_per_atom_of_its_element": {"Sr 4d": 0.003, "Ca 3d": 0.004, "Mn 3d": 0.25, "Ti 3d": 0.008, "O 2p": 0.041}}, "ground_state": {"method": "r²SCAN+U", "program": "our DFT code", "energy_above_hull_meV_per_atom": 41, "magnetic_order": "ferromagnetic", "kind_of_order_is_decided_in_this_method": false}, "notes_on_the_results": {"notes": ["Within 1.5 eV of the Fermi level the density of states, per eV and atom and averaged over about 0.1 eV, is highest (1.03) at the lower end of that range. Unaveraged, it is under 0.002, as in a gap or a very light band, from about −0.99 to −0.69 eV.", "The remaining notes are on the crystal's structure and ground state.", "The magnetic order is undecided, since the lowest states are too close to rank with confidence.", "The electrons with a U may settle in several states, and this is the lowest that a search found in this cell.", "The ground state's Fermi level lies about 0.7 eV above a gap of about 0.3 eV, with 1 electron between them for every 39 atoms.", "The crystal comes out as a metal with its U, which suits insulators: a U favours moments, and an order of charges or orbitals that would open a gap can be missed."]}, "run_times": {"this_property": ["Our DFT code, r²SCAN+U single point with density of states, 2 runs (39 atoms, 5×5×5 k-mesh, 9×9×9 k-mesh for the density of states, spin-polarised): 14 to 35 min each on 16 vCPUs.", "Of these, the runs added for the analysis of the shells (methods run: r²SCAN+U) used 3.7 vCPU-hours.", "Of these, the runs added for the analysis of the Fermi level (methods run: r²SCAN+U) used 9.3 vCPU-hours.", "A calculation may also rest on runs that weren't added for it."]}}